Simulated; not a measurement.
{"formula": "CsLiBr2", "space_group": "P4/nmm", "property": "spin–orbit splittings at the band edges", "method": {"name": "r²SCAN with spin–orbit coupling", "program": "dft", "known_error": "In our tests on 11 semiconductors with no atom heavier than tellurium, r²SCAN's split-off energies were typically 5% under the measured ones (in Carrier and Wei, arXiv:cond-mat/0403409), while its gaps are usually too narrow, and its spin splittings have had only one test against measurement (Sakano et al., arXiv:1205.3005)."}, "notes": ["The bands, and so the gap, were made self-consistent with spin–orbit coupling, with no atom moved.", "The crystal has an inversion, which with time reversal keeps every level twofold, so no band's spins are split.", "The remaining notes are on the crystal's structure and ground state.", "The gap of a halide in r²SCAN+rVV10 is typically 25 to 35% too narrow, by our tests."], "values": {"r²SCAN_gap_without_the_coupling_eV": 5.1, "r²SCAN_gap_with_the_coupling_eV": 5.08, "valence_top_at": "M", "conduction_bottom_at": "Γ", "valence_spin_splitting_meV": 0, "valence_spin_splitting_coefficient_α_eV_Å": 0, "conduction_spin_splitting_meV": 0, "conduction_spin_splitting_coefficient_α_eV_Å": 0}, "structure": {"origin_choice": 2, "cell": {"a": 5.135, "c": 9.798}, "sites": [["Cs", "2c", 0.25, 0.25, 0.2982], ["Li", "2c", 0.25, 0.25, 0.9157], ["Br", "2a", 0.75, 0.25, 0], ["Br", "2c", 0.25, 0.25, 0.6627]], "relaxed_in": "r²SCAN+rVV10", "starting_structure": "a calculated one from the Materials Project"}, "ground_state": {"method": "r²SCAN+rVV10", "program": "dft", "energy_above_hull_meV_per_atom": 1, "magnetic_order": "none"}, "notes_on_the_results": {"notes": ["Without the coupling, neither edge is a threefold level that lies clear of the other bands, so no split-off energy is given."]}, "run_times": {"this_property": ["r²SCAN single point, 2 runs (8 atoms): 6 s (75 k-points) and 9 s (150 k-points) on 4 vCPUs (AMD EPYC).", "r²SCAN single point with band energies, 3 runs (8 atoms, 75 k-points): from 7 s (bands at 12 k-points) to 10 s (bands at 43 k-points) on 4 vCPUs (AMD EPYC), summing to 24 s.", "r²SCAN+SOC single point with band energies (8 atoms, 75 k-points, with a search for the band edges over many further k-points): 8 s on 16 vCPUs (AMD EPYC).", "Together these used 4.7 vCPU-minutes."]}}